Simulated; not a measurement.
{"formula": "Cs2Cu3TiF12", "space_group": "P2_1/c", "property": "band gap and magnetic moments under pressure", "method": {"name": "r²SCAN, from cells of slightly less and more volume with the shape and atoms relaxed, at 0 K", "program": "dft", "known_error": "In our tests of r²SCAN on nine mostly stiff crystals without moments, the gap's dE/d ln V was on average 1.0 eV from the measured one and its dE/dP 7 meV per GPa, though a soft crystal's error per GPa can be many times that, and those tests say nothing of a magnet's slopes."}, "notes": ["The remaining notes are on the crystal's structure and ground state.", "r²SCAN can choose the wrong magnetic order, or give one to a crystal that really has none."], "caution": "The crystal's structure or ground state is in some doubt; see the notes after the results.", "values": {"gap_slope_with_pressure_meV_per_GPa": -38.2, "gap_slope_with_log_volume_eV": 1.2, "least_direct_gap_slope_with_log_volume_eV": 1.24, "log_moment_slope_with_log_volume": -0.07, "hydrostatic_bulk_modulus_GPa": 31.5}, "structure": {"cell": {"a": 7.812, "b": 7.022, "c": 12.178, "beta": 121.83}, "sites": [["Cs", "4e", 0.3418, 0.0033, 0.6154], ["Cu", "2a", 0, 0, 0], ["Cu", "4e", 0.0116, 0.2257, 0.2576], ["Ti", "2b", 0.5, 0, 0], ["F", "4e", 0.0316, 0.7133, 0.6062], ["F", "4e", 0.0615, 0.529, 0.8186], ["F", "4e", 0.0974, 0.1718, 0.141], ["F", "4e", 0.3346, 0.5452, 0.5661], ["F", "4e", 0.3341, 0.6523, 0.3558], ["F", "4e", 0.3525, 0.218, 0.9122]], "relaxed_in": "r²SCAN", "starting_structure": "a calculated one from the Materials Project"}, "ground_state": {"method": "r²SCAN", "program": "dft", "energy_above_hull_meV_per_atom": 0, "band_gap_eV": 1.47, "magnetic_order": "antiferromagnetic"}, "notes_on_the_results": {"notes": ["With 2% less and more volume (steps of 0.02 in ln V), and the shape and atoms relaxed, in the same magnetic order, the pressure changes by +0.66 and −0.60 GPa, which is a bulk modulus of 31.5 GPa. Each 1% of volume changes a by 0.34%, b by 0.30% and c by 0.21%, and the angles too.", "The r²SCAN gap changes by −26 meV when squeezed and by +22 meV when stretched, so dE/d ln V is 1.20 eV and dE/dP is −38.2 meV per GPa.", "The least direct gap changes by −26 meV when squeezed and by +23 meV when stretched, so its dE/d ln V is 1.24 eV and its dE/dP is −39.5 meV per GPa.", "The integral of the spin density's size, which is 0.16 μB per atom, changes by +0.14% when squeezed and by −0.14% when stretched, so d ln m/d ln V is −0.07.", "The remaining notes are on the crystal's structure and ground state.", "Without a U, the gap in r²SCAN of a compound with moments on an open d shell can be several times too narrow."]}, "run_times": {"this_property": ["r²SCAN relaxation in a fixed cell, 9 runs (36 atoms, 72 k-points, spin-polarised): from 2.9 min (3 steps) to 5.5 min (4 steps) on 16 vCPUs (Intel Xeon), summing to 34 min.", "r²SCAN single point with band energies, 3 runs (36 atoms, 72 k-points, bands at 51 k-points, spin-polarised): 2.5 to 3.1 min each on 16 vCPUs (Intel Xeon), summing to 8.3 min.", "Together these used 11 vCPU-hours."]}}